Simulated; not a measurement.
{"formula": "GaSe", "space_group": "R3m", "property": "point defect", "of": {"defect": "P on Se's site", "site": ["Se", "3a", 0, 0, 0.4823]}, "method": {"name": "DD-RSH-CAM supercell at one k-point, with the atoms relaxed from where r²SCAN+rVV10 left them after a search in PBEsol, and corrected for its size, with r²SCAN+rVV10's changes of energy in a larger supercell of 128 atoms", "program": "VASP 6.6.1, with our DFT code for the band gap and the permittivities, and pydefect 0.10.1 for the correction", "known_error": "Four deep acceptors' levels were 0.4 to 1.2 eV deeper than measured; those tests had no larger supercell and no relaxation in the hybrid."}, "notes": ["An element's sites are numbered in the order in which the structure lists them.", "The remaining notes are on the crystal's structure and ground state.", "The gap in r²SCAN+rVV10 is typically 20 to 30% too narrow, by our tests."], "caution": "Some of these results are doubtful; see the notes after them.", "structure": {"cell": {"a": 3.755, "c": 24.09}, "sites": [["Ga", "3a", 0, 0, 0], ["Ga", "3a", 0, 0, 0.1009], ["Se", "3a", 0, 0, 0.2853], ["Se", "3a", 0, 0, 0.4823]], "relaxed_in": "r²SCAN+rVV10", "starting_structure": "a calculated one from the Materials Project"}, "values": {"stable_charges": null, "transition_levels": null}, "ground_state": {"method": "r²SCAN+rVV10", "program": "our DFT code", "energy_above_hull_meV_per_atom": 0, "magnetic_order": "none"}, "notes_on_the_results": {"notes": ["Charges from +1 to −1 were calculated, in a supercell of 48 atoms whose images lie 11.2 Å apart. There, at one mean-value k-point, away from Γ, VASP relaxed 14 defect structures with PBEsol, and then, with r²SCAN+rVV10, the best at each charge that the defect held. A relaxation stops, often at its first step in the second functional, once it is predicted to gain under 4 meV more in the first or 8 meV in the second, and that gain is counted. One that runs out of steps may have up to 50 meV left. The size correction (after Kumagai and Oba) uses a static permittivity of 6.1 to 10.4 by axis. Each of two sites of Se had its own search through the charges. The numbers here are for the site Se2, on which the defect costs least in r²SCAN+rVV10, to within 0.05 eV, at a charge of −1.", "VASP then relaxed the perfect cell and two of the defect's structures in DD-RSH-CAM, on the same lattice but without dispersion forces. The perfect cell's atoms moved by up to 0.02 Å, which gained 0.07 eV, and the defect's structures were given the same moves beforehand. The valence-band top is the perfect cell's highest level, moved by r²SCAN's step from its k-point to the true top. The gap of 2.15 eV is DD-RSH-CAM's by our DFT code on r²SCAN's structure, less the 0.02 eV by which relaxing narrowed it at the cell's k-point. DD-RSH-CAM's share of exact exchange falls from 100% at short range to 15% at long range, which is the inverse of the crystal's electronic permittivity, and is half way between at 0.4 Å.", "With r²SCAN+rVV10, VASP also relaxed the states that are stable or nearly so in a larger supercell, of 128 atoms whose images lie 15.0 Å apart, and corrected them likewise. That changed their energies by +0.03 eV at −1. DD-RSH-CAM wasn't run in that cell, and its energies at those charges are given the same changes.", "Its levels in DD-RSH-CAM aren't settled, since at a charge of 0 a carrier has a wide orbital, which in so small a cell gains up to 0.3 eV too much by exchange with itself.", "Counting from the valence-band top, the study from r²SCAN+rVV10's energies, in HSE06's gap of 1.8 eV, has (0/−1) shallow, about 0.061 eV from the valence-band top by a hydrogen-like model.", "These further numbers aren't settled. By DD-RSH-CAM's own states, at 0 and −1, (0/−1) lies 0.49 eV above the valence-band top. The energy of so spread a hole depends on the cell. At its one k-point, the perfect crystal's highest filled level lies 0.20 eV below the valence-band top, and the hole gains up to 0.25 eV by exchange with itself."]}, "run_times": {"this_property": ["Our DFT code, r²SCAN DFPT permittivity and Born charges with their ground state (4 atoms, 256 k-points, 864-point k-mesh for the density and further k-points of its own for the field's response): 65 s on 4 vCPUs (AMD EPYC 9R14).", "Our DFT code, RPA@r²SCAN dielectric matrix at one q-point with its ground state (4 atoms, 4 k-points, 880 empty bands, 150 eV screening cutoff): 8 s on 4 vCPUs (AMD EPYC).", "Our DFT code, DD-RSH-CAM single point (4 atoms, 196 k-points): 30 s on 16 vCPUs (AMD EPYC).", "Our DFT code, DD-RSH-CAM's screened stand-in single point with band energies (4 atoms, 196 k-points, bands at 3 k-points): 50 s on 16 vCPUs (AMD EPYC).", "Our DFT code, r²SCAN single point, 2 runs (4 atoms): 5 s (100 k-points) and 12 s (400 k-points) on 4 vCPUs.", "Our DFT code, r²SCAN single point with band energies, 4 runs (4 atoms): from 7 s (100 k-points, bands at 25 k-points) to 11 s (100 k-points, bands at 80 k-points) on 4 vCPUs, summing to 36 s.", "Our DFT code, HSE06 single point with band energies (4 atoms, 196 k-points, bands at 2 k-points): 23 s on 16 vCPUs (AMD EPYC).", "Our DFT code, r²SCAN DFPT Γ-point phonons, permittivity and Born charges with their ground state (4 atoms, 256 k-points, 864-point k-mesh for the density and further k-points of its own for the field's response): 31 s on 16 vCPUs (AMD EPYC).", "pydefect, finite-size charge corrections, 14 runs: 2 to 3 s each on 4 vCPUs, summing to 30 s.", "Its runs, timed or not, include those on the perfect crystal, and the semilocal search for the defect's structures."]}}